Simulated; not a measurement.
{"formula": "BaCo2P2", "space_group": "I4/mmm", "property": "relaxed structure and formation energy", "method": {"name": "r²SCAN", "program": "dft", "known_error": "On magnetic metals in our tests, it missed measured formation enthalpies by 0.08 eV per atom and volumes by 2% on average. Its competing phases and elements may have used any of our builds. Put on one zero, their energies agreed within 0.13 meV per atom in nine of ten, but about one magnetic run in fifty ended in another state."}, "notes": ["A learned potential took the relaxation's first steps, and DFT finished it. No distortion of lower symmetry was looked for, except any that an order of spins or orbitals brings, so the crystal may be unstable against one.", "The hull is built from a list of measured and predicted phases of these elements, in the same method. Most of those were relaxed by a learned potential and then loosely by DFT, which in a few left the potential's cell as it was.", "In our tests the cohesive energies of 22 transition metals missed by 0.4 eV per atom on average, and a compound carries its elements' errors in proportion.", "The states at the Fermi level are averaged over about 0.1 eV.", "The formation energy is relative to bcc Ba, ferromagnetic fcc Co (lower in r²SCAN than its usual form) and black P (measured enthalpies usually start from red P or else from white P, which lies higher).", "Our list of phases has no other structure of this formula, so none was compared.", "r²SCAN puts the magnetic metals Cr, Fe and Co too low in energy beside many of their compounds, so one that has been made can seem unstable, most of all where that element is among its competing phases. In our tests, the formation energies of CoSb, Co₂P, Zr₂Co, HfCo₂, FeGe, FeSi and Cr₃Si lay about 0.1 to 0.2 eV per atom above measured ones, but those of Pt's alloys with Cr or Fe (CrPt₃, FePt, FePt₃ and Fe₃Pt) lay about as far below.", "r²SCAN can give a metal moments that are too large, or that the real one lacks, and can choose the wrong order."], "caution": "Some of these results are doubtful; see the notes after them.", "structure": {"cell": {"a": 3.807, "c": 12.325}, "sites": [["Ba", "2a", 0, 0, 0], ["Co", "4d", 0, 0.5, 0.25], ["P", "4e", 0, 0, 0.3387]], "relaxed_in": "r²SCAN", "before_relaxation": {"source": "a calculated one, made by putting other elements into a structure from the Materials Project or the Crystallography Open Database and relaxing it with the learned potential PET-OMat", "space_group": "I4/mmm", "cell": {"a": 3.813, "c": 12.424}, "sites": [["Ba", "2a", 0, 0, 0], ["Co", "4d", 0, 0.5, 0.25], ["P", "4e", 0, 0, 0.3408]]}}, "values": {"formation_energy_eV_per_atom": -0.86, "energy_above_hull_meV_per_atom": 0, "cohesive_energy_eV_per_atom": 4.51, "band_gap_eV": 0.0, "states_at_fermi_level_per_eV_per_atom": 0.48, "unenhanced_sommerfeld_coefficient_mJ_per_K2_per_mol_of_atoms": 1.13, "density_g_per_cm3": 5.9, "volume_Å3_per_atom": 17.86, "magnetic_order": "ferromagnetic", "kind_of_order_is_decided_in_this_method": false, "net_moment_μB_per_formula_unit": 1.06, "dimensions_of_bonding": 3, "is_polar": false, "nearest_neighbours_Å": {"Co–P": 2.2, "Ba–P": 3.35}, "neighbours": {"Ba": "8 P at 3.35 Å [BaP₈ cube]", "Co": "4 P at 2.20 Å and 4 Co at 2.69 Å [CoP₄ tetrahedron, angles 104 to 120°]", "P": "4 Co at 2.20 Å and 4 Ba at 3.35 Å"}, "shortest_distances_of_other_pairs_Å": {"Ba–Co": 3.62, "Ba–Ba": 3.81}, "lowest_mixture_of_other_formulas": [{"formula": "Co2P", "space_group": "Fm-3m", "share_of_atoms": 0.6, "formation_energy_eV_per_atom": -0.455, "structure_is_by_analogy": true}, {"formula": "BaP", "space_group": "P-62m", "share_of_atoms": 0.4, "formation_energy_eV_per_atom": -1.236, "structure_is_by_analogy": true}], "energy_above_that_mixture_meV_per_atom": -92}, "notes_on_the_results": {"notes": ["Through its 8 P, Ba shares faces with 4 Ba, edges with 4 Ba and 8 Co, and corners with 16 Co. Through its 4 P, Co shares edges with 4 Ba and 4 Co, and corners with 8 Ba and 4 Co (Co–P–Co 120°).", "The Co₂P in the mixture lies 50 meV per atom below a measured form, which is in space group Pnma (COD 9009202).", "The relaxed crystal is itself among the listed phases, one built by analogy with a form of BaNi₂P₂.", "The magnetic order is undecided, since the lowest states are too close to rank with confidence."]}, "run_times": {"relaxation_and_ground_state": ["The learned potential PET-OMat, first guess at the structure, which DFT may not use (5 atoms): 7 s on 4 vCPUs (Intel Xeon).", "r²SCAN single point, 10 runs: from 10 s (5 atoms, 512 k-points, spin-polarised, light settings) to 39 s (5 atoms, 972 k-points, spin-polarised) on 4 vCPUs (AMD EPYC), summing to 3.5 min.", "r²SCAN single point, 5 runs (spin-polarised): from 13 s (10 atoms, 288 k-points, light settings) to 26 s (20 atoms, 243 k-points) on 16 vCPUs (AMD EPYC), summing to 96 s.", "r²SCAN relaxation (5 atoms, 400 k-points, spin-polarised, 5 steps): 25 s on 4 vCPUs (AMD EPYC).", "r²SCAN relaxation (20 atoms, 100 k-points, spin-polarised, 6 steps): 24 s on 16 vCPUs (AMD EPYC).", "r²SCAN single point (5 atoms, 512 k-points, spin-polarised, light settings): 62 s on 4 vCPUs (AMD EPYC).", "r²SCAN single point with band energies (5 atoms, 972 k-points, bands at 210 k-points, spin-polarised): 19 s on 16 vCPUs (AMD EPYC).", "Together these used 57 vCPU-minutes."]}}